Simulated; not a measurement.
{"formula": "Sr4MnP4", "space_group": "P4_2/nmc", "property": "relaxed structure and formation energy", "method": {"name": "r²SCAN+rVV10", "program": "dft"}, "notes": ["A learned potential took the relaxation's first steps, and DFT finished it. No distortion of lower symmetry was looked for, except any that an order of spins or orbitals brings, so the crystal may be unstable against one.", "The hull is built from a list of measured and predicted phases of these elements, in the same method. Most of those were relaxed by a learned potential and then loosely by DFT, which in a few left the potential's cell as it was.", "In our tests the cohesive energies of 22 transition metals missed by 0.4 eV per atom on average, and a compound carries its elements' errors in proportion.", "The states at the Fermi level are averaged over about 0.1 eV.", "Our list of phases has no other structure of this formula, so none was compared.", "r²SCAN+rVV10 can give a metal moments that are too large, or that the real one lacks, and can choose the wrong order."], "values": {"formation_energy_eV_per_atom": -1.122, "energy_above_hull_meV_per_atom": 90, "cohesive_energy_eV_per_atom": 3.95, "band_gap_eV": 0.0, "states_at_fermi_level_per_eV_per_atom": 0.27, "unenhanced_sommerfeld_coefficient_mJ_per_K2_per_mol_of_atoms": 0.63, "density_g_per_cm3": 3.64, "volume_Å3_per_atom": 26.86, "magnetic_order": "ferromagnetic", "kind_of_order_is_decided_in_this_method": true, "net_moment_μB_per_formula_unit": 3.0, "dimensions_of_bonding": 3, "is_polar": false, "nearest_neighbours_Å": {"Mn–P": 2.31, "Sr–P": 3.11}, "neighbours": {"Sr": "6 P at 3.11 to 3.28 Å and 1 Mn at 3.12 Å [SrP₆ octahedron, angles 70 to 101°]", "Mn": "4 P at 2.31 Å [MnP₄ tetrahedron, angles 106 to 116°]", "P": "1 Mn at 2.31 Å and 6 Sr at 3.11 to 3.28 Å"}, "shortest_distances_of_other_pairs_Å": {"Sr–Sr": 3.99}, "lowest_mixture_of_other_formulas": [{"formula": "Sr2MnP2", "space_group": "Ibam", "share_of_atoms": 0.556, "formation_energy_eV_per_atom": -1.175, "structure_is_from": "our own calculations"}, {"formula": "SrP", "space_group": "P-62m", "share_of_atoms": 0.444, "formation_energy_eV_per_atom": -1.258, "structure_is_from": "the Materials Project"}], "energy_above_that_mixture_meV_per_atom": 90}, "structure": {"origin_choice": 2, "cell": {"a": 8.734, "c": 6.337}, "sites": [["Sr", "8g", 0.25, 0.0215, 0.5704], ["Mn", "2a", 0.75, 0.25, 0.75], ["P", "8g", 0.25, 0.5257, 0.0567]], "relaxed_in": "r²SCAN+rVV10", "before_relaxation": {"source": "a calculated one from the Alexandria database", "space_group": "P4_2/nmc", "origin_choice": 2, "cell": {"a": 8.765, "c": 6.373}, "sites": [["Sr", "8g", 0.25, 0.0218, 0.5704], ["Mn", "2a", 0.75, 0.25, 0.75], ["P", "8g", 0.25, 0.5285, 0.0574]]}}, "notes_on_the_results": {"notes": ["Through its 6 P, Sr shares a face with 1 Mn, edges with 12 Sr, and corners with 6 Sr (Sr–P–Sr 163 to 165°) and 3 Mn. Through its 4 P, Mn shares faces with 4 Sr, and corners with 12 Sr.", "The formation energy is relative to fcc Sr (ferromagnetic in r²SCAN+rVV10, unlike the real metal; the moments lower that metal by about 8 meV per Sr atom), antiferromagnetic δ-Mn (lower in r²SCAN+rVV10 than its usual form) and black P (measured enthalpies usually start from red P or else from white P, which lies higher).", "It has no gap, as the valence and conduction bands overlap, by at least 0.30 eV."], "on_the_method": {"known_error": "On compounds with a large volume per atom in our tests, it missed measured formation enthalpies by 0.06 eV per atom and volumes by 1.7% on average. Its competing phases and elements may have used any of our builds. Put on one zero, their energies agreed within 0.13 meV per atom in nine of ten, but about one magnetic run in fifty ended in another state."}}, "run_times": {"relaxation_and_ground_state": ["The learned potential PET-OMat, first guess at the structure, which DFT may not use (18 atoms): 12 s on 4 vCPUs (AMD EPYC).", "r²SCAN+rVV10 single point (18 atoms, 24 k-points, spin-polarised): 22 s on 4 vCPUs (AMD EPYC).", "r²SCAN+rVV10 single point, 10 runs (spin-polarised): from 9 s (18 atoms, 64 k-points, light settings) to 2.2 min (72 atoms, 48 k-points) on 16 vCPUs (AMD EPYC), summing to 5.7 min.", "r²SCAN+rVV10 relaxation, 3 runs (spin-polarised): from 16 s (18 atoms, 72 k-points, 5 steps) to 2.9 min (72 atoms, 24 k-points, 4 steps) on 16 vCPUs (AMD EPYC), summing to 3.8 min.", "r²SCAN+rVV10 single point with band energies, 4 runs (18 atoms, 180 k-points, spin-polarised): from 20 s (bands at 3 k-points) to 30 s (bands at 58 k-points) on 16 vCPUs (AMD EPYC), summing to 95 s.", "Together these used 3.0 vCPU-hours."]}}